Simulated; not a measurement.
{"formula": "PtGeSe3", "space_group": "C2/m", "property": "dielectric response", "method": {"name": "r²SCAN perturbation theory for the field, and r²SCAN+rVV10 finite displacements for the vibrations, at 0 K", "program": "dft", "known_error": "In our tests against measurements, in r²SCAN, electronic permittivities over 5, in transition metals' compounds, were typically 16% too high (12 crystals), and static ones under 20 in those compounds were 13% off (10, mostly measured at room temperature)."}, "notes": ["In our tests on crystals that have gaps under 1.5 eV and no Pb or Bi, the electronic permittivity was up to 40% off.", "The indices and the reflectance, at normal incidence, hold well below the gap and above the vibrations, and the polarisability is by Clausius and Mossotti's relation. A single permittivity is a mean over directions, and the single index and the reflectance follow from the mean electronic permittivity. The principal indices are listed lowest first, and the birefringence is their spread.", "Tensors have x along a and y in the plane of a and b, and a Born tensor is that of the atom at its site's listed position, with a row for each direction of the field. An element's sites are numbered in the structure's order.", "The listed frequencies are harmonic, at Γ and transverse, with each degenerate set given once. Stability away from Γ wasn't calculated.", "The values leave out spin–orbit coupling."], "caution": "Some of these results are doubtful; see the notes after them.", "structure": {"cell": {"a": 14.92, "b": 3.645, "c": 9.532, "beta": 107.72}, "sites": [["Pt", "4i", 0.1195, 0, 0.4749], ["Ge", "4i", 0.4169, 0, 0.1936], ["Se", "4i", 0.1289, 0, 0.9721], ["Se", "4i", 0.3189, 0, 0.3513], ["Se", "4i", 0.4155, 0, 0.7042]], "relaxed_in": "r²SCAN+rVV10", "starting_structure": "a calculated one from the Open Quantum Materials Database"}, "values": {"static_permittivity": 9.51, "electronic_permittivity": 8.61, "ionic_permittivity": 0.9, "refractive_index": 2.93, "principal_refractive_indices": [2.697, 2.836, 3.241], "birefringence": 0.543, "reflectance_below_the_gap": 0.242, "electronic_polarisability_Å3_per_formula_unit": 21.1, "static_permittivity_tensor": [[7.95, 0, -0.18], [0, 11.9, 0], [-0.18, 0, 8.63]], "electronic_permittivity_tensor": [[7.28, 0, -0.07], [0, 10.5, 0], [-0.07, 0, 8.04]], "born_charges_e": [{"site": "Pt", "mean": 0.22, "tensor": [[-0.65, 0, 0.09], [0, 1.41, 0], [0.15, 0, -0.09]]}, {"site": "Ge", "mean": 2.28, "tensor": [[1.71, 0, -0.02], [0, 2.8, 0], [0.04, 0, 2.33]]}, {"site": "Se1", "mean": -1.46, "tensor": [[-0.48, 0, -0.04], [0, -2.61, 0], [-0.12, 0, -1.29]]}, {"site": "Se2", "mean": -0.44, "tensor": [[0.07, 0, -0.02], [0, -0.86, 0], [0.18, 0, -0.54]]}, {"site": "Se3", "mean": -0.6, "tensor": [[-0.65, 0, -0.01], [0, -0.74, 0], [-0.26, 0, -0.41]]}], "infrared_active_frequencies_cm-1": [69, 71, 96, 111, 177, 192, 215, 222, 236, 252, 296, 302], "permittivity_that_each_adds": [0.01, 0.0, 0.05, 0.15, 0.01, 0.0, 0.0, 0.0, 0.15, 0.33, 0.12, 0.07], "other_optical_frequencies_cm-1": [35, 37, 40, 47, 69, 89, 104, 194, 207, 209, 232, 234, 253, 272, 310], "highest_polar_longitudinal_frequency_cm-1": 308}, "ground_state": {"method": "r²SCAN+rVV10", "program": "dft", "energy_above_hull_meV_per_atom": 80, "magnetic_order": "none"}, "notes_on_the_results": {"notes": ["The least direct gap is only 0.84 eV in r²SCAN+rVV10, whose gaps are usually too narrow, so the electronic permittivity and the figures that grow with it may be too large. In our tests r²SCAN's ε∞ was 7% above measurement in GaAs, but 29% in Cu₂O, whose band edge has d states.", "Of the 0.90 that the ions add to the mean permittivity, 0.33 comes from the vibration at 252 cm⁻¹ (kinetic energy 50% Se and 48% Ge), 0.15 from that at 111 cm⁻¹ (41% Pt, 34% Se and 25% Ge) and 0.15 from that at 236 cm⁻¹ (58% Se and 38% Pt). The polar vibrations' mean frequency, weighted by what each adds and taken over inverse squares, is 178 cm⁻¹. That leaves out those under 96 cm⁻¹, which together add only 0.01.", "The lowest optical vibration's kinetic energy is 64% Se, 20% Pt and 15% Ge, and the highest one's 61% Ge and 39% Se.", "The structure's symmetry forbids piezoelectricity.", "The remaining notes are on the crystal's structure and ground state.", "The crystal's relaxation moved far from the starting structure.", "At its size, the gap in r²SCAN+rVV10 is typically 20 to 40% too narrow, by our tests, and can be under half the real one."]}, "run_times": {"this_property": ["r²SCAN+rVV10 finite-difference Γ-point phonons with their ground state (10 atoms, 120 k-points): 88 s on 16 vCPUs (AMD EPYC).", "r²SCAN DFPT permittivity and Born charges with their ground state (10 atoms, 120 k-points, further k-points of its own for the field's response): 2.0 min on 16 vCPUs (Intel Xeon).", "Together these used 56 vCPU-minutes."]}}